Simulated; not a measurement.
{"formula": "SmBr3", "space_group": "Cmcm", "property": "electric field gradients and quadrupole couplings", "method": {"name": "r²SCAN+rVV10", "program": "our DFT code", "known_error": "In our tests on 74 crystals, 83 quadrupole couplings of various elements lay typically 10% from the measured ones, and within 25% four times in five, though small ones can be far off."}, "notes": ["The gradients are for atoms at rest. Vzz is the tensor's principal value of largest size. A coupling is the size of eQVzz/h, for the isotope's tabulated quadrupole moment Q (Stone, IAEA, INDC(NDS)-0833, 2021). A site's number counts its element's sites in the structure's order.", "Any hyperfine field from the 4f moments of Sm is left out.", "The remaining notes are on the crystal's structure and ground state.", "Only estimates put some other structures of this formula higher, so one may still be lower. They rest partly on a stored DFT result in VASP's r²SCAN+rVV10, shifted by a fit to the scale of our DFT code's r²SCAN+rVV10, and partly on a structure that a learned potential relaxed, and DFT didn't.", "Sm is calculated as trivalent, with its 4f electrons held in the core, so their moment and levels are left out. Its PAW file is pslibrary's, regenerated with an added f projector that was set by agreement with VASP.", "Sm's empty 4f level may really lie below the conduction band, and narrow the gap.", "The gap in r²SCAN+rVV10 is usually too narrow, unless a real 4f level lies inside it."], "values": {"sites": {"Sm": {"Vzz_1e21_V_per_m2": null}, "Br1": {"Vzz_1e21_V_per_m2": -16.1, "asymmetry": 0.1, "Vzz_axis": "along c", "isotope": "79Br", "quadrupole_coupling_size_MHz": 120, "highest_NQR_line_MHz": 60.3}, "Br2": {"Vzz_1e21_V_per_m2": -7.73, "asymmetry": 0.52, "Vzz_axis": "at 75° to its shortest bond (to Sm)", "isotope": "79Br", "quadrupole_coupling_size_MHz": 57.7, "highest_NQR_line_MHz": 30.1}}}, "structure": {"cell": {"a": 4.03, "b": 12.712, "c": 9.103}, "sites": [["Sm", "4c", 0, 0.2428, 0.25], ["Br", "4c", 0, 0.582, 0.25], ["Br", "8f", 0, 0.1458, 0.5657]], "relaxed_in": "r²SCAN+rVV10", "starting_structure": "a calculated one from the Materials Project"}, "ground_state": {"method": "r²SCAN+rVV10", "program": "our DFT code", "energy_above_hull_meV_per_atom": 0, "magnetic_order_without_4f_moments": "none"}, "notes_on_the_results": {"notes": ["In 10²¹ V/m², Vzz comes out as −7.06 (asymmetry 0.09) at Sm. That isn't given as a value, since the 4f electrons are frozen as a round shell, which leaves out their own gradient.", "By Löwdin's projections, Br1's p orbital along the axis of Vzz holds 1.89 electrons, and the two across it 1.75 each on average; Br2's p orbital along the axis of Vzz holds 1.84 electrons, and the two across it 1.76 each on average. These counts move charge from anions to cations, so they compare only between sites with like neighbours, and to about 0.03 electron. In our tests an imbalance of under 0.2 electron followed the gradient poorly."]}, "run_times": {"this_property": ["Our DFT code, r²SCAN+rVV10 single point with electric field gradients (8 atoms, 162 k-points): 21 s on 4 vCPUs (AMD EPYC).", "Our DFT code, r²SCAN+rVV10 single point (8 atoms, 162 k-points): 26 s on 4 vCPUs (AMD EPYC).", "Together these used 3.1 vCPU-minutes."]}}